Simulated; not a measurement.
{"formula": "BaAl4O7", "space_group": "Pnma", "property": "band gap under pressure", "method": {"name": "r²SCAN, from cells of slightly less and more volume with the shape and atoms relaxed, at 0 K", "program": "dft", "known_error": "In our tests of r²SCAN on nine mostly stiff crystals without moments, the gap's dE/d ln V was on average 1.0 eV from the measured one and its dE/dP 7 meV per GPa, though a soft crystal's error per GPa can be many times that."}, "notes": ["The remaining notes are on the crystal's structure and ground state.", "The gap in r²SCAN is typically 20 to 30% too narrow, by our tests."], "caution": "The crystal's structure or ground state is in some doubt; see the notes after the results.", "structure": {"cell": {"a": 10.263, "b": 12.891, "c": 4.898}, "sites": [["Ba", "4c", 0.1663, 0.25, 0.2266], ["Al", "8d", 0.0922, 0.6319, 0.2937], ["Al", "8d", 0.1569, 0.0016, 0.7997], ["O", "4c", 0.3384, 0.25, 0.7082], ["O", "8d", 0.0693, 0.1162, 0.8025], ["O", "8d", 0.1097, 0.6134, 0.6454], ["O", "8d", 0.1899, 0.5312, 0.1453]], "relaxed_in": "r²SCAN", "starting_structure": "a calculated one from the Materials Project"}, "values": {"gap_slope_with_pressure_meV_per_GPa": 74.5, "gap_slope_with_log_volume_eV": -2.88, "least_direct_gap_slope_with_log_volume_eV": -5.29, "hydrostatic_bulk_modulus_GPa": 38.7}, "ground_state": {"method": "r²SCAN", "program": "dft", "energy_above_hull_meV_per_atom": 40, "band_gap_eV": 5.06, "magnetic_order": "none"}, "notes_on_the_results": {"notes": ["With 2% less and more volume (steps of 0.02 in ln V), and the shape and atoms relaxed, the pressure changes by +0.86 and −0.69 GPa, which is a bulk modulus of 38.7 GPa. Each 1% of volume changes a by 0.19%, b by 0.43% and c by 0.38%.", "The r²SCAN gap changes by +58 meV when squeezed and by −57 meV when stretched, so dE/d ln V is −2.88 eV and dE/dP is 74.5 meV per GPa.", "The least direct gap changes by +107 meV when squeezed and by −104 meV when stretched, so its dE/d ln V is −5.29 eV and its dE/dP is 136.6 meV per GPa.", "The remaining notes are on the crystal's structure and ground state.", "The crystal's relaxation began in space group Pmc2_1 with 48 atoms in the primitive cell, and ended within 0.03 Å of the higher symmetry of space group Pnma.", "Another structure of this formula, one built by analogy with a form of SrAl₄O₇, in space group C2/c, lies 23 meV per atom below the crystal."]}, "run_times": {"this_property": ["r²SCAN relaxation in a fixed cell, 6 runs (48 atoms, 72 k-points): from 52 s (1 step) to 4.1 min (9 steps) on 16 vCPUs (AMD EPYC), summing to 10 min.", "r²SCAN single point with band energies, 3 runs (48 atoms, 16 k-points): from 14 s (bands at 32 k-points) to 18 s (bands at 31 k-points) on 16 vCPUs (AMD EPYC), summing to 49 s.", "Together these used 2.9 vCPU-hours."]}}